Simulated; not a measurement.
{"formula": "SrGaAl3", "space_group": "I4mm", "property": "electric field gradients and quadrupole couplings", "method": {"name": "r²SCAN", "program": "dft", "known_error": "In our tests on 74 crystals, 83 quadrupole couplings of various elements lay typically 10% from the measured ones, and within 25% four times in five, though small ones can be far off."}, "notes": ["The gradients are for atoms at rest. Vzz is the tensor's principal value of largest size. A coupling is the size of eQVzz/h, for the isotope's tabulated quadrupole moment Q (Stone, IAEA, INDC(NDS)-0833, 2021). A site's number counts its element's sites in the structure's order."], "caution": "Some of these results are doubtful; see the notes after them.", "values": {"sites": {"Sr": {"Vzz_1e21_V_per_m2": 1.85, "asymmetry": 0.0, "isotope": "87Sr", "quadrupole_coupling_size_MHz": 13.6, "highest_NQR_line_MHz": 2.27}, "Ga": {"Vzz_1e21_V_per_m2": -0.83, "asymmetry": 0.0, "isotope": "69Ga", "quadrupole_coupling_size_MHz": 3.44, "highest_NQR_line_MHz": 1.72}, "Al1": {"Vzz_1e21_V_per_m2": -0.24, "asymmetry": 0.0, "Vzz_axis": "along c (towards a neighbouring Ga)", "isotope": "27Al", "quadrupole_coupling_size_MHz": 0.863, "highest_NQR_line_MHz": 0.259}, "Al2": {"Vzz_1e21_V_per_m2": -1.72, "asymmetry": 0.36, "Vzz_axis": "along c", "isotope": "27Al", "quadrupole_coupling_size_MHz": 6.08, "highest_NQR_line_MHz": 1.78}}}, "structure": {"cell": {"a": 4.404, "c": 11.095}, "sites": [["Sr", "2a", 0, 0, 0], ["Ga", "2a", 0, 0, 0.3866], ["Al", "2a", 0, 0, 0.6179], ["Al", "4b", 0, 0.5, 0.254]], "relaxed_in": "r²SCAN", "starting_structure": "a calculated one from the Alexandria database"}, "ground_state": {"method": "r²SCAN", "program": "dft", "energy_above_hull_meV_per_atom": 0, "magnetic_order": "none"}, "notes_on_the_results": {"notes": ["By Löwdin's projections, Al1's p orbital along the axis of Vzz holds 0.75 electrons, and the two across it 0.77 each on average; Al2's p orbital along the axis of Vzz holds 0.77 electrons, and the two across it 0.63 each on average. These counts move charge from anions to cations, so they compare only between sites with like neighbours, and to about 0.03 electron. In our tests an imbalance of under 0.2 electron followed the gradient poorly.", "At Sr and Ga, a coarser mesh of k-points may change the gradient by up to a quarter, or by 0.04 × 10²¹ V/m² where it is small."]}, "run_times": {"this_property": ["r²SCAN single point with electric field gradients, 2 runs (5 atoms): 15 s (1,600 k-points) and 32 s (4,000 k-points) on 4 vCPUs (AMD EPYC).", "r²SCAN single point (5 atoms, 864 k-points): 14 s on 4 vCPUs (AMD EPYC).", "Together these used 4.1 vCPU-minutes."]}}